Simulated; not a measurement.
{"formula": "BaAg2In6", "space_group": "P4/mmm", "property": "optical response and colour of a metal", "method": {"name": "r²SCAN", "program": "dft", "known_error": "In our tests on 21 metals, its reflectance near 633 nm missed the measured one by 4 percentage points in the median, but by 19 to 28 in copper, TiN and AuAl₂, and in an earlier test by 38 in VN."}, "notes": ["The spectrum is that of independent particles, without local fields or spin–orbit coupling. The free electrons' damping isn't calculated, but taken as 0.1 eV. The transitions between bands are smeared by 0.1 eV, and their lifetimes, which would smooth peaks and dips, are left out.", "A reflectance is a flat surface's at normal incidence, and the colour is that of its mirror reflection in daylight. They and ε are means over polarisations. The film is free-standing and has that mean ε, and the sunlight is AM1.5G. The sphere is far smaller than the wavelength, and a value for a range is a mean over photon energy. The dip is the lowest clear local minimum from 390 to 750 nm, and its place is only rough.", "r²SCAN puts the filled d bands of Ag too high, so any transitions from them begin too low, in a true metal by some tenths of an eV.", "The lowest plasmon is taken as the first energy at which ε₁ rises through zero with an ε₂ under 2, or under 5 if that zero is sharp. The strongest peak of energy loss can lie far higher. Over 8 eV ε₁ often grazes zero, so the plasmon can be many eV wide, and another zero could have counted. Its energy hasn't been tested against measurement."], "structure": {"cell": {"a": 5.206, "c": 8.831}, "sites": [["Ba", "1a", 0, 0, 0], ["Ag", "2h", 0.5, 0.5, 0.1548], ["In", "1b", 0, 0, 0.5], ["In", "1d", 0.5, 0.5, 0.5], ["In", "4i", 0, 0.5, 0.296]], "relaxed_in": "r²SCAN", "starting_structure": "a calculated one from the Alexandria database"}, "values": {"unscreened_plasma_energy_of_free_electrons_eV": 5.37, "least_unscreened_plasma_energy_over_polarisations_eV": 3.5, "polarisation_of_plasmon_and_onset": "across c", "lowest_plasmon_eV": 10.31, "interband_onset_eV": null, "reflectance_percent": {"450 nm": 77, "550 nm": 75, "633 nm": 75, "650 nm": 75}, "permittivity_at_633_nm": {"ε1": -18, "ε2": 23}, "dip_in_reflectance": {"wavelength_nm": 580, "reflectance_percent": 74}, "interband_ε2": {"0.5 eV": 153, "0.75 eV": 66, "1 eV": 35, "1.25 eV": 32, "1.5 eV": 33, "2 eV": 22, "3 eV": 9.6, "5 eV": 1.8}, "plasmonic_quality_−ε1/ε2_at_633_nm": 0.79, "colour_CIELAB": {"L*": 89, "a*": 0, "b*": -1, "C*": 1}, "sunlight_absorbed_by_an_opaque_piece_percent": 23, "daylight_through_a_10_nm_film_percent": 17, "width_of_hyperbolic_range_eV": 0.0, "absorption_of_a_small_sphere_in_water_um2_per_um3": {"400 to 700 nm": 9.1, "700 to 1350 nm": 2.4}, "mean_interband_ε2_from_800_to_2500_nm": 55}, "ground_state": {"method": "r²SCAN", "program": "dft", "energy_above_hull_meV_per_atom": 116, "magnetic_order": "none"}, "notes_on_the_results": {"notes": ["The free electrons' plasma energy is 5.37 eV (6.1 across c and 3.5 along c). The plasmon is given for light polarised across c, where the crystal conducts best. With the transitions between bands, the lowest plasmon lies at 10.31 eV, where that polarisation's ε₁ rises through zero and ε₂, with the free electrons' part, is 0.43.", "For light polarised across c, the ε₂ of the transitions between bands is already over 1 at 0.3 eV, the lowest energy that is looked at, so no onset is given. A clear window, in which it stays under 1 just above the plasmon, is looked for only where the plasmon lies under 5 eV.", "At 633 nm, by axis, ε is −24 + 19i across c and −7.1 + 32i along c. Depending on the polarisation, it reflects 80% across c and 65% along c, a contrast of 15 points.", "The absorption of a small sphere of it in water has no strong, clear peak between 0.5 and 5 eV, but rises to 249 μm² per μm³ by 5 eV. The sphere's plasmon needs ε₁ near −3.5 and a small ε₂.", "From 0.69 eV to 1.55 eV, ε₁ is negative for one polarisation and positive for another. But to count as hyperbolic it has to be larger in size than ε₂ in both, and no such range is 0.05 eV wide. Within that stretch it comes nearest at 0.96 eV, where ε is −85 + 41i across c and 20 + 36i along c."]}, "run_times": {"this_property": ["r²SCAN single point with independent-particle optics (9 atoms, 294 k-points, 147-point k-mesh for the optics, 136 bands, k·p interpolation between the k-points): 90 s on 4 vCPUs (AMD EPYC)."]}}